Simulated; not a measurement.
{"formula": "ScRhIrIn", "space_group": "F-43m", "property": "plasma frequency and Fermi velocity", "method": {"name": "r²SCAN", "program": "The DFT code and BoltzTraP2 26.3.1", "known_error": "In our tests on 28 metals, its plasma frequencies missed the measured ones by 13% in the median and were mostly too high, most of all in the magnets Fe and FeSn, at 1.7 and 2.6 times the measured."}, "notes": ["BoltzTraP2 interpolated the bands from 120 irreducible k-points. The sums over the Fermi surface are at 300 K, without spin–orbit coupling. The plasma frequency is Drude's, unscreened. All electrons are taken to have one mean free path λ, which isn't calculated. Correlations that make electrons heavier are left out."], "values": {"plasma_frequency_eV": 3.07, "rms_fermi_velocity_1e5_m_per_s": 5.37, "resistivity_times_mean_free_path_1e-16_ohm_m2": 32.8}, "structure": {"cell": {"a": 6.407}, "sites": [["Sc", "4a", 0, 0, 0], ["Rh", "4c", 0.25, 0.25, 0.25], ["Ir", "4d", 0.75, 0.75, 0.75], ["In", "4b", 0.5, 0.5, 0.5]], "relaxed_in": "r²SCAN", "starting_structure": "a calculated one from the Open Quantum Materials Database"}, "ground_state": {"method": "r²SCAN", "program": "dft", "energy_above_hull_meV_per_atom": 0, "magnetic_order": "none"}, "notes_on_the_results": {"notes": ["On their own k-mesh, these sums have 0.21 states per eV and atom at the Fermi level."]}, "run_times": {"this_property": ["r²SCAN single point with band energies, 3 runs (4 atoms, 9×9×9 k-mesh): from 8 s (bands at 47 k-points) to 15 s (bands at 320 k-points) on 4 vCPUs (AMD EPYC), summing to 33 s.", "BoltzTraP2, band interpolation and Boltzmann transport, 2 runs (4 atoms, 5 bands): 10 s (120 irreducible k-points) and 14 s (47 irreducible k-points) on 4 vCPUs (AMD EPYC).", "Together these used 3.8 vCPU-minutes."]}}